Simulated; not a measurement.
{"formula": "Hf3Zr2Rh2", "space_group": "C2/m", "property": "orbital make-up of the electronic states", "method": {"name": "r²SCAN, with Löwdin's projections of the states", "program": "our DFT code", "known_error": "In our tests on 61 crystals, our DFT code and VASP agreed within 0.05 eV on a centre and 1 point on a share nine times in ten, but another choice of orbitals often changes a share by 10 to 60% of itself, and typically moves a centre by 0.1 eV, or by 0.3 for an early metal's d and 0.7 for a metal's p."}, "notes": ["Our DFT code projects the states on free atoms' orbitals, made orthogonal by Löwdin's method, and our own script averages over energy, so counts and shares are approximate.", "A shell's centre is the mean energy of the middle 80% of its filled states, over all its element's atoms, and its marks are the means around their 10% and 90% points. Its count includes its share of the bonds, so a formally empty shell has one too.", "Energies are from the Fermi level, and states are counted down to −12 eV, or −17 for Hf 5d and Zr 4d. A shell may have gaps between its marks, so its centre is a mean and needn't be a level. Weight in a distant band can pull a mark far out, and the centre too.", "Densities of states are of both spins, and are converged to about 5%, except beside narrow peaks and in dips. Those at the Fermi level are averaged over about 0.1 eV, so beside a steep edge they take in its tail.", "The rest of the states lies in shells that aren't named, such as most elements' outer s, or in no orbital, as between the atoms. Most metals' empty p shells aren't projected on, so their neighbours' counts and shares take in part of that weight.", "These states are calculated without spin–orbit coupling, which would split Hf 5d."], "structure": {"cell": {"a": 11.449, "b": 3.317, "c": 8.263, "beta": 114.64}, "sites": [["Hf", "2a", 0, 0, 0], ["Hf", "4i", 0.1144, 0, 0.4448], ["Zr", "4i", 0.3493, 0, 0.187], ["Rh", "4i", 0.3322, 0, 0.7653]], "relaxed_in": "r²SCAN", "starting_structure": "a calculated one from the Alexandria database"}, "values": {"filled_shells": {"Hf 5d": {"electrons_per_atom": 2.9, "centre_eV": -2.13, "lower_mark_eV": -4.2, "upper_mark_eV": -0.3}, "Zr 4d": {"electrons_per_atom": 3.0, "centre_eV": -1.54, "lower_mark_eV": -3.9, "upper_mark_eV": -0.2}, "Rh 4d": {"electrons_per_atom": 8.3, "centre_eV": -3.36, "lower_mark_eV": -4.3, "upper_mark_eV": -1.9}}, "states_at_the_fermi_level_per_eV_per_atom": 0.96, "mean_states_per_eV_per_atom_in_ranges_from_the_fermi_level": {"−1.5 to 0 eV": 0.92, "−0.3 to 0 eV": 1.2, "0 to 0.3 eV": 0.86, "0 to 1.5 eV": 0.91}, "shares_at_the_fermi_level_percent": {"Zr 4d": 42, "Hf 5d": 34, "Rh 4d": 9, "the rest": 15}, "states_at_the_fermi_level_per_eV_per_atom_of_its_element": {"Hf 5d": 0.75, "Zr 4d": 1.42, "Rh 4d": 0.32}}, "ground_state": {"method": "r²SCAN", "program": "our DFT code", "energy_above_hull_meV_per_atom": 43, "magnetic_order": "none"}, "notes_on_the_results": {"notes": ["Within 1.5 eV of the Fermi level the density of states, per eV and atom and averaged over about 0.1 eV, is highest (1.28) at −0.25 eV. Within 1.5 eV of the Fermi level it is lowest (0.64) at the lower end of that range."]}, "run_times": {"this_property": ["Our DFT code, r²SCAN single point with density of states (7 atoms, 12×12×12 k-mesh, 21×21×21 k-mesh for the density of states): 2.0 min on 16 vCPUs (AMD EPYC)."]}}